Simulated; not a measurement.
{"formula": "ZnSe2O5", "space_group": "Pbcn", "property": "point defect", "of": {"defect": "Mg on Zn's site"}, "method": {"name": "r²SCAN supercell at one k-point, searched from several starting structures in PBEsol, corrected for its size, and set against HSE06's band edges", "program": "VASP 6.6.1, with our DFT code for the band edges and the permittivity, and pydefect 0.10.1 for the correction"}, "notes": ["Charges from +2 to −2 were calculated, in a supercell of 128 atoms whose images lie 12.5 Å apart. There, at one mean-value k-point, away from Γ, VASP relaxed 17 defect structures with PBEsol, and then, with r²SCAN, the best at each charge that the defect held. A relaxation stops, often at its first step in the second functional, once it is predicted to gain under 4 meV more in the first or 8 meV in the second, and that gain is counted. One that runs out of steps may have up to 50 meV left. The size correction (after Kumagai and Oba) uses a static permittivity of 9.5 to 15.0 by axis.", "An electron that might trap itself beside it wasn't sought. Only the nearest neighbours are listed, so longer bonds may be left out. HSE06 often makes so wide a gap too narrow, by a few tenths of an eV or, in the widest, by over 2 eV, so levels may lie further from one edge or both than is given, and one just inside the true gap may be missed. The edges' error also passes into the formation energies of charged states, and of those with a shallow or localised carrier.", "The remaining notes are on the crystal's structure and ground state.", "The gap in r²SCAN is typically 20 to 30% too narrow, by our tests."], "caution": "Some of these results are doubtful; see the notes after them.", "values": {"host_band_gap_eV": 4.41, "stable_charges": [0], "transition_levels": [], "formation_energy_with_fermi_level_at_valence_band_top_eV": {"0": -0.08}, "formation_energy_with_fermi_level_in_mid_gap_eV": -0.08, "growth_for_these_energies": {"chemical_potentials_from_elements_at_0_K_eV": {"Mg": -5.91, "Zn": -2.72}, "in_equilibrium_with": ["elemental Se", "solid ZnSeO₃ from the Materials Project", "solid MgSe₂O₅ from the Materials Project"]}}, "structure": {"cell": {"a": 6.801, "b": 10.436, "c": 6.055}, "sites": [["Zn", "4c", 0, 0.0597, 0.25], ["Se", "8d", 0.1319, 0.3453, 0.0296], ["O", "4c", 0, 0.4309, 0.25], ["O", "8d", 0.1579, 0.0668, 0.5448], ["O", "8d", 0.1951, 0.2097, 0.1569]], "relaxed_in": "r²SCAN", "starting_structure": "a calculated one from the Materials Project"}, "ground_state": {"method": "r²SCAN", "program": "our DFT code", "energy_above_hull_meV_per_atom": 0, "magnetic_order": "none"}, "notes_on_the_results": {"notes": ["Aligned by the mean electrostatic potential, HSE06's valence-band top lies 0.54 eV below r²SCAN's, and its conduction-band bottom 0.36 eV above r²SCAN's, whose gap is 3.50 eV with the supercell's settings. Unless it is said below, a deep level stays put while those edges move, so its depth changes by that edge's shift.", "The defect is neutral at every Fermi level, with no level in the gap.", "At a charge of 0, it has 6 O at 2.09 Å, where Zn had 6 O at 2.08 to 2.13 Å.", "By these energies the crystal can't form from O₂ at 1000 K and 1 bar (−1.10 eV for O), so the growth that needs the least of that gas is taken, whether or not it is the best.", "With the Fermi level at the valence-band top, the formation energy is 1.13 eV at a charge of +2 and 2.32 eV at +1. By these runs those charges are never stable, and in a larger cell the defect may not keep them.", "When neutral it costs about nothing, so it mixes freely with the host."], "on_the_method": {"known_error": "This sort of defect wasn't checked systematically, but donors' levels deeper than 0.1 eV were 0.4 eV from measured ones on average, and anion vacancies' 0.6 eV; formation energies were 0.5 eV off for Schottky and Frenkel pairs, nearly all in halides, and a like calculation of neutral oxygen vacancies was 0.8 eV off."}}, "run_times": {"this_property": ["Our DFT code, r²SCAN single point (32 atoms, 24 k-points): 18 s on 4 vCPUs (AMD EPYC).", "Our DFT code, HSE06 single point with band energies (32 atoms, 18 k-points, bands at 1 k-point): 2.3 min on 16 vCPUs (AMD EPYC).", "Our DFT code, r²SCAN single point with band energies (32 atoms, 75 k-points, bands at 4 k-points): 12 s on 16 vCPUs (AMD EPYC).", "Our DFT code, r²SCAN DFPT Γ-point phonons, permittivity and Born charges with their ground state (32 atoms, 24 k-points, further k-points of its own for the field's response): 1.7 min on 16 vCPUs (AMD EPYC).", "pydefect, finite-size charge corrections, 17 runs: 2 to 4 s each on 4 vCPUs (AMD EPYC), summing to 45 s.", "Its runs, timed or not, include those on the perfect crystal, and any on an element, but not those behind its hull of competing phases."]}}